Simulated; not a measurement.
{"formula": "YbZnSn", "space_group": "P6_3mc", "property": "plasma frequency and Fermi velocity", "method": {"name": "r²SCAN", "program": "The DFT code and BoltzTraP2 26.3.1", "known_error": "In our tests on 28 metals, its plasma frequencies missed the measured ones by 13% in the median and were mostly too high, most of all in the magnets Fe and FeSn, at 1.7 and 2.6 times the measured."}, "notes": ["BoltzTraP2 interpolated the bands from 120 irreducible k-points. The sums over the Fermi surface are at 300 K, without spin–orbit coupling. The plasma frequency is Drude's, unscreened. All electrons are taken to have one mean free path λ, which isn't calculated. Correlations that make electrons heavier are left out.", "The remaining notes are on the crystal's structure and ground state.", "r²SCAN binds trivalent Yb too weakly, by about 0.6 eV for each Yb atom beyond its usual error, and divalent YbCl₂ by 0.4, in our tests against measurement. It also puts Yb's filled 4f levels too high, which narrows the gap of a compound of divalent Yb or closes it."], "caution": "The crystal's structure or ground state is in some doubt; see the notes after the results.", "structure": {"cell": {"a": 4.626, "c": 7.368}, "sites": [["Yb", "2a", 0, 0, 0], ["Zn", "2b", "1/3", "2/3", 0.1885], ["Sn", "2b", "1/3", "2/3", 0.7751]], "relaxed_in": "r²SCAN", "starting_structure": "a measured one from the Crystallography Open Database"}, "values": {"plasma_frequency_eV": 2.29, "rms_fermi_velocity_1e5_m_per_s": 4.06, "resistivity_times_mean_free_path_1e-16_ohm_m2": 40.8, "lowest_plasma_frequency_eV": 1.56, "highest_plasma_frequency_eV": 2.58, "resistivity_times_mean_free_path_along_best_axis_1e-16_ohm_m2": 33.3, "resistivity_times_mean_free_path_along_worst_axis_1e-16_ohm_m2": 74.0}, "ground_state": {"method": "r²SCAN", "program": "dft", "energy_above_hull_meV_per_atom": 0, "magnetic_order": "none"}, "notes_on_the_results": {"notes": ["The plasma frequency is 2.58 eV in the ab plane and 1.56 along c, with a root mean square of 2.29. On their own k-mesh, these sums have 0.28 states per eV and atom at the Fermi level.", "The resistivity times λ is 33.3 × 10⁻¹⁶ Ω m² in the ab plane and 74.0 along c, with a harmonic mean of 40.8.", "The remaining notes are on the crystal's structure and ground state.", "Learned potentials relaxed some other structures of this formula and put them higher, and DFT didn't calculate them, so one may still be lower.", "Spin–orbit coupling takes the ground state's density of states at the Fermi level from 0.30 to 2.35 per eV per atom. So large a change may come from a sharp peak, and is then unreliable."]}, "run_times": {"this_property": ["r²SCAN single point with band energies, 2 runs (6 atoms, 486 k-points): 30 s (bands at 56 k-points) and 40 s (bands at 120 k-points) on 4 vCPUs (AMD EPYC).", "r²SCAN single point with band energies (6 atoms, 486 k-points, bands at 320 k-points): 22 s on 16 vCPUs (AMD EPYC).", "BoltzTraP2, band interpolation and Boltzmann transport, 2 runs (6 atoms): 14 s (16 bands, 120 irreducible k-points) and 15 s (15 bands, 56 irreducible k-points) on 4 vCPUs (AMD EPYC).", "Together these used 12 vCPU-minutes."]}}